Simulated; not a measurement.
{"formula": "BaPd5Ga3", "space_group": "Cmcm", "property": "optical response and colour of a metal", "method": {"name": "r²SCAN", "program": "dft", "known_error": "In our tests on 21 metals, its reflectance near 633 nm missed the measured one by 4 percentage points in the median, but by 19 to 28 in copper, TiN and AuAl₂, and in an earlier test by 38 in VN."}, "notes": ["The spectrum is that of independent particles, without local fields or spin–orbit coupling. The free electrons' damping isn't calculated, but taken as 0.1 eV. The transitions between bands are smeared by 0.1 eV, and their lifetimes, which would smooth peaks and dips, are left out.", "A reflectance is a flat surface's at normal incidence, and the colour is that of its mirror reflection in daylight. They and ε are means over polarisations. The film is free-standing and has that mean ε, and the sunlight is AM1.5G. The sphere is far smaller than the wavelength, and a value for a range is a mean over photon energy.", "The lowest plasmon is taken as the first energy at which ε₁ rises through zero with an ε₂ under 2, or under 5 if that zero is sharp."], "values": {"unscreened_plasma_energy_of_free_electrons_eV": 3.63, "least_unscreened_plasma_energy_over_polarisations_eV": 3.09, "polarisation_of_plasmon_and_onset": "along c", "lowest_plasmon_eV": null, "interband_onset_eV": null, "reflectance_percent": {"450 nm": 53, "550 nm": 58, "633 nm": 59, "650 nm": 60}, "permittivity_at_633_nm": {"ε1": -6.3, "ε2": 16}, "interband_ε2": {"0.5 eV": 84, "0.75 eV": 57, "1 eV": 36, "1.25 eV": 27, "1.5 eV": 20, "2 eV": 15, "3 eV": 8.6, "5 eV": 4.4}, "plasmonic_quality_−ε1/ε2_at_633_nm": 0.4, "colour_CIELAB": {"L*": 81, "a*": -1, "b*": 4, "C*": 5}, "sunlight_absorbed_by_an_opaque_piece_percent": 37, "daylight_through_a_10_nm_film_percent": 29, "width_of_hyperbolic_range_eV": 0.0, "absorption_of_a_small_sphere_in_water_um2_per_um3": {"400 to 700 nm": 23, "700 to 1350 nm": 5.6}, "mean_interband_ε2_from_800_to_2500_nm": 41}, "structure": {"cell": {"a": 4.077, "b": 13.07, "c": 12.778}, "sites": [["Ba", "4c", 0, 0.1725, 0.25], ["Pd", "4a", 0, 0, 0], ["Pd", "8f", 0, 0.1962, 0.5677], ["Pd", "8f", 0, 0.4521, 0.1431], ["Ga", "4c", 0, 0.9026, 0.25], ["Ga", "8f", 0, 0.3805, 0.5365]], "relaxed_in": "r²SCAN", "starting_structure": "a calculated one from the Alexandria database"}, "ground_state": {"method": "r²SCAN", "program": "dft", "energy_above_hull_meV_per_atom": 50, "magnetic_order": "none"}, "notes_on_the_results": {"notes": ["The free electrons' plasma energy is 3.63 eV (3.8 along a, 3.1 along b and 3.9 along c). The plasmon is given for light polarised along c, where the crystal conducts best. That polarisation's ε₁ first rises through zero at 5.14 eV, but with an ε₂ of 4.3 that is too damped to count as a plasmon. With such a loss a zero counts only if its width is under a fifth of its energy, and this one's width is 4.06 eV. That polarisation has no plasmon up to 24 eV.", "For light polarised along c, the ε₂ of the transitions between bands is already over 1 at 0.3 eV, the lowest energy that is looked at, so no onset is given.", "At 633 nm, depending on the polarisation, it reflects 62% along a, 62% along b and 54% along c, a contrast of 8 points.", "The absorption of a small sphere of it in water has no strong, clear peak between 0.5 and 5 eV, but rises to 81 μm² per μm³ by 5 eV. The sphere's plasmon needs ε₁ near −3.5 and a small ε₂.", "From 4.46 eV to 5.74 eV, ε₁ is negative for one polarisation and positive for another, and that is the widest of several such stretches. But to count as hyperbolic it has to be larger in size than ε₂ in both, and no such range is 0.05 eV wide. Within that stretch it comes nearest at 5.24 eV, where ε is −0.86 + 3.9i along a, 0.64 + 4.5i along b and 0.17 + 4.4i along c."]}, "run_times": {"this_property": ["r²SCAN single point with independent-particle optics (18 atoms, 192 k-points, 301 bands, k·p interpolation between the k-points): 5.3 min on 16 vCPUs (Intel Xeon)."]}}